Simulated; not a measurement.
{"formula": "Ba3Fe3O8", "space_group": "Amm2", "property": "electric field gradients and quadrupole couplings", "method": {"name": "r²SCAN+U (U = 2.5 eV on Fe)", "program": "dft", "known_error": "In our tests on 74 crystals, none a known magnet or with a U, 83 quadrupole couplings lay typically 10% from the measured ones, but small ones can be far off, and in four salts with nearly degenerate d orbitals Fe's Mössbauer splittings were mostly 1.6 to 3 times too large."}, "notes": ["The gradients are for atoms at rest. Vzz is the tensor's principal value of largest size. A coupling is the size of eQVzz/h, for the isotope's tabulated quadrupole moment Q (Stone, IAEA, INDC(NDS)-0833, 2021). A site's number counts its element's sites in the structure's order.", "The remaining notes are on the crystal's structure and ground state.", "r²SCAN+U can choose the wrong magnetic order, or give one to a crystal that really has none."], "caution": "Some of these results are doubtful; see the notes after them.", "structure": {"cell": {"a": 13.991, "b": 5.706, "c": 10.031}, "sites": [["Ba", "2a", 0, 0, 0], ["Ba", "2b", 0.5, 0, 0.0032], ["Ba", "4c", 0.1472, 0, 0.6677], ["Ba", "4c", 0.3368, 0, 0.3268], ["Fe", "4c", 0.0943, 0, 0.3372], ["Fe", "4c", 0.2384, 0, 0.0166], ["Fe", "4c", 0.4105, 0, 0.6374], ["O", "2a", 0, 0, 0.4897], ["O", "2b", 0.5, 0, 0.4897], ["O", "4c", 0.1652, 0, 0.1695], ["O", "4d", 0, 0.231, 0.265], ["O", "4e", 0.5, 0.2137, 0.7336], ["O", "8f", 0.1801, 0.2422, 0.9105], ["O", "8f", 0.3344, 0.248, 0.0835]], "relaxed_in": "r²SCAN+U (U = 2.5 eV on Fe)", "starting_structure": "a calculated one from the Materials Project"}, "values": {"sites": {"Ba1": {"Vzz_1e21_V_per_m2": 6.87, "asymmetry": 0.55, "isotope": "137Ba", "quadrupole_coupling_size_MHz": 39.2, "highest_NQR_line_MHz": 20.6}, "Ba2": {"Vzz_1e21_V_per_m2": -8.58, "asymmetry": 0.79, "isotope": "137Ba", "quadrupole_coupling_size_MHz": 49.0, "highest_NQR_line_MHz": 26.9}, "Ba3": {"Vzz_1e21_V_per_m2": 6.03, "asymmetry": 0.09, "isotope": "137Ba", "quadrupole_coupling_size_MHz": 34.4, "highest_NQR_line_MHz": 17.2}, "Ba4": {"Vzz_1e21_V_per_m2": 16.6, "asymmetry": 0.08, "isotope": "137Ba", "quadrupole_coupling_size_MHz": 94.6, "highest_NQR_line_MHz": 47.3}, "Fe1": {"Vzz_1e21_V_per_m2": -1.22, "asymmetry": 0.55}, "Fe2": {"Vzz_1e21_V_per_m2": 5.94, "asymmetry": 0.22}, "Fe3": {"Vzz_1e21_V_per_m2": 8.38, "asymmetry": 0.34}, "O1": {"Vzz_1e21_V_per_m2": 5.57, "asymmetry": 0.87, "Vzz_axis": "towards a neighbouring Fe", "isotope": "17O", "quadrupole_coupling_size_MHz": 3.45, "highest_NQR_line_MHz": 0.933}, "O2": {"Vzz_1e21_V_per_m2": -4.8, "asymmetry": 0.56, "Vzz_axis": "along b", "isotope": "17O", "quadrupole_coupling_size_MHz": 2.97, "highest_NQR_line_MHz": 0.844}, "O3": {"Vzz_1e21_V_per_m2": 7.86, "asymmetry": 0.03, "Vzz_axis": "towards a neighbouring Fe", "isotope": "17O", "quadrupole_coupling_size_MHz": 4.86, "highest_NQR_line_MHz": 1.46}, "O4": {"Vzz_1e21_V_per_m2": 5.49, "asymmetry": 0.87, "Vzz_axis": "towards a neighbouring Fe", "isotope": "17O", "quadrupole_coupling_size_MHz": 3.4, "highest_NQR_line_MHz": 0.918}, "O5": {"Vzz_1e21_V_per_m2": 7.59, "asymmetry": 0.99, "isotope": "17O", "quadrupole_coupling_size_MHz": 4.7, "highest_NQR_line_MHz": 1.25}, "O6": {"Vzz_1e21_V_per_m2": 9.85, "asymmetry": 0.41, "Vzz_axis": "towards a neighbouring Fe", "isotope": "17O", "quadrupole_coupling_size_MHz": 6.09, "highest_NQR_line_MHz": 1.77}, "O7": {"Vzz_1e21_V_per_m2": 9.29, "asymmetry": 0.58, "isotope": "17O", "quadrupole_coupling_size_MHz": 5.75, "highest_NQR_line_MHz": 1.63}}}, "ground_state": {"method": "r²SCAN+U", "program": "dft", "energy_above_hull_meV_per_atom": 62, "magnetic_order": "ferrimagnetic"}, "notes_on_the_results": {"notes": ["By Löwdin's projections, O3's p orbital along the axis of Vzz holds 1.58 electrons, and the two across it 1.73 each on average; O6's p orbital along the axis of Vzz holds 1.55 electrons, and the two across it 1.74 each on average; O7's p orbital along the axis of Vzz holds 1.56 electrons, and the two across it 1.74 each on average. These counts move charge from anions to cations, so they compare only between sites with like neighbours, and to about 0.03 electron. In our tests an imbalance of under 0.2 electron followed the gradient poorly.", "At Ba1, Ba2, Ba3, Ba4, Fe1, Fe2 and Fe3, a coarser mesh of k-points may change the gradient by up to a quarter, or by 0.04 × 10²¹ V/m² where it is small.", "The gradients are those of the magnetic state, whose order, uneven filling of the orbitals or slight distortion can give a site a gradient or an asymmetry that the structure's symmetry forbids. Where it makes a site's atoms differ, the largest is given. Vzz runs from +6.00 to +7.86 at O3, from +5.92 to +9.85 at O6, from +5.87 to +9.29 at O7, from +5.85 to +6.03 at Ba3, from −1.22 to −1.13 at Fe1, from +3.95 to +5.94 at Fe2 and from +5.61 to +8.38 at Fe3. An NQR line leaves out the hyperfine field of that order, which would split it.", "Where the asymmetry is near 1, Vzz's sign and axis say little.", "The remaining notes are on the crystal's structure and ground state.", "Another structure of this formula, one from the Materials Project in space group Pmma, lies 27 meV per atom below the crystal.", "In its magnetic order, a distortion strains the crystal by up to 0.2% and shifts atoms by up to 0.09 Å, which is averaged out in the structure that is given.", "The electrons with a U may settle in several states, and this is the lowest that a search found in this cell.", "The crystal comes out as a metal with its U, which suits insulators: a U favours moments, and an order of charges or orbitals that would open a gap can be missed."]}, "run_times": {"this_property": ["r²SCAN+U single point with electric field gradients, 2 runs (28 atoms, spin-polarised): 1.9 min (128 k-points) and 3.1 min (243 k-points) on 16 vCPUs (AMD EPYC).", "r²SCAN+U single point (28 atoms, 243 k-points, spin-polarised): 3.2 min on 16 vCPUs (AMD EPYC).", "Together these used 2.2 vCPU-hours."]}}